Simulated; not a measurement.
{"formula": "Y3Ir2AuIn3", "space_group": "P-62m", "property": "orbital make-up of the electronic states", "method": {"name": "r²SCAN, with Löwdin's projections of the states", "program": "our DFT code", "known_error": "In our tests on 61 crystals, our DFT code and VASP agreed within 0.05 eV on a centre and 1 point on a share nine times in ten, but another choice of orbitals often changes a share by 10 to 60% of itself, and typically moves a centre by 0.1 eV, or by 0.3 for an early metal's d and 0.7 for a metal's p."}, "notes": ["Our DFT code projects the states on free atoms' orbitals, made orthogonal by Löwdin's method, and our own script averages over energy, so counts and shares are approximate.", "A shell's centre is the mean energy of the middle 80% of its filled states, over all its element's atoms, and its marks are the means around their 10% and 90% points. Its count includes its share of the bonds, so a formally empty shell has one too.", "Energies are from the Fermi level, and states are counted down to −12 eV, or −17 for Y 4d, In 5s and In 5p. A shell may have gaps between its marks, so its centre is a mean and needn't be a level. Weight in a distant band can pull a mark far out, and the centre too.", "Densities of states are of both spins, and are converged to about 5%, except beside narrow peaks and in dips. Those at the Fermi level are averaged over about 0.1 eV, so beside a steep edge they take in its tail.", "The rest of the states lies in shells that aren't named, such as most elements' outer s, or in no orbital, as between the atoms. Most metals' empty p shells aren't projected on, so their neighbours' counts and shares take in part of that weight.", "The d shell of Y is wide enough to take in part of the neighbours' states, so its weight in the filled states and at the Fermi level can be too high.", "These states are calculated without spin–orbit coupling, which would split Au 5d, In 5p and Ir 5d."], "structure": {"cell": {"a": 7.635, "c": 3.867}, "sites": [["Y", "3f", 0.4092, 0, 0], ["Ir", "2d", "1/3", "2/3", 0.5], ["Au", "1a", 0, 0, 0], ["In", "3g", 0.7315, 0, 0.5]], "relaxed_in": "r²SCAN", "starting_structure": "a calculated one from the Open Quantum Materials Database"}, "values": {"filled_shells": {"Y 4d": {"electrons_per_atom": 2.0, "centre_eV": -2.48, "lower_mark_eV": -5.7, "upper_mark_eV": -0.3}, "Ir 5d": {"electrons_per_atom": 8.2, "centre_eV": -2.26, "lower_mark_eV": -3.3, "upper_mark_eV": -1.1}, "Au 5d": {"electrons_per_atom": 9.5, "centre_eV": -5.32, "lower_mark_eV": -6.4, "upper_mark_eV": -4.2}, "In 5s": {"electrons_per_atom": 1.2, "centre_eV": -6.02, "lower_mark_eV": -8.2, "upper_mark_eV": -1.9}, "In 5p": {"electrons_per_atom": 2.2, "centre_eV": -2.8, "lower_mark_eV": -6.1, "upper_mark_eV": -0.3}}, "states_at_the_fermi_level_per_eV_per_atom": 0.75, "mean_states_per_eV_per_atom_in_ranges_from_the_fermi_level": {"−1.5 to 0 eV": 0.56, "−0.3 to 0 eV": 0.61, "0 to 0.3 eV": 0.62, "0 to 1.5 eV": 0.38}, "shares_at_the_fermi_level_percent": {"Y 4d": 37, "In 5p": 33, "Ir 5d": 17, "In 5s": 2, "Au 5d": 2, "the rest": 10}, "states_at_the_fermi_level_per_eV_per_atom_of_its_element": {"Y 4d": 0.83, "Ir 5d": 0.56, "Au 5d": 0.1, "In 5s": 0.041, "In 5p": 0.75}}, "ground_state": {"method": "r²SCAN", "program": "our DFT code", "energy_above_hull_meV_per_atom": 23, "magnetic_order": "none"}, "notes_on_the_results": {"notes": ["Within 1.5 eV of the Fermi level the density of states, per eV and atom and averaged over about 0.1 eV, is highest (0.75) at the Fermi level. Within 1.5 eV of the Fermi level it is lowest (0.26) at +1.15 eV."]}, "run_times": {"this_property": ["Our DFT code, r²SCAN single point with density of states (9 atoms, 324 k-points, 1,700-point k-mesh for the density of states): 18 s on 16 vCPUs (AMD EPYC)."]}}